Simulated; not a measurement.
{"formula": "HfTi3Zn4", "space_group": "P4/mmm", "property": "relaxed structure and formation energy", "method": {"name": "r²SCAN", "program": "dft", "known_error": "On alloys and other crystals with few anions or none in our tests, it missed measured formation enthalpies by 0.05 eV per atom and volumes by 1.5% on average. Its competing phases and elements may have used any of our builds. Put on one zero, their energies agreed within 0.13 meV per atom in nine of ten, but about one magnetic run in fifty ended in another state."}, "notes": ["A learned potential took the relaxation's first steps, and DFT finished it. No distortion of lower symmetry was looked for, except any that an order of spins or orbitals brings, so the crystal may be unstable against one.", "The values with spin–orbit coupling rest on a further run, with no atom moved and the spins started along c. All the others leave it out.", "The hull is built from a list of measured and predicted phases of these elements, in the same method. Most of those were relaxed by a learned potential and then loosely by DFT, which in a few left the potential's cell as it was.", "In our tests the cohesive energies of 22 transition metals missed by 0.4 eV per atom on average, and a compound carries its elements' errors in proportion.", "The states at the Fermi level are averaged over about 0.1 eV.", "A label such as Ti1 counts that element's sites, in the structure's order.", "The formation energy is relative to hcp Hf, ω-Ti (lower in r²SCAN than its usual form) and hcp Zn.", "Our list of phases has no other structure of this formula, so none was compared."], "caution": "Some of these results are doubtful; see the notes after them.", "structure": {"cell": {"a": 3.164, "c": 12.632}, "sites": [["Hf", "1a", 0, 0, 0], ["Ti", "1b", 0, 0, 0.5], ["Ti", "2g", 0, 0, 0.2577], ["Zn", "2h", 0.5, 0.5, 0.1385], ["Zn", "2h", 0.5, 0.5, 0.3787]], "relaxed_in": "r²SCAN", "before_relaxation": {"source": "a calculated one from the Alexandria database", "space_group": "P4/mmm", "cell": {"a": 3.183, "c": 12.757}, "sites": [["Hf", "1a", 0, 0, 0], ["Ti", "1b", 0, 0, 0.5], ["Ti", "2g", 0, 0, 0.2577], ["Zn", "2h", 0.5, 0.5, 0.1383], ["Zn", "2h", 0.5, 0.5, 0.3788]]}}, "values": {"formation_energy_eV_per_atom": -0.228, "energy_above_hull_meV_per_atom": 31, "cohesive_energy_eV_per_atom": 3.52, "band_gap_eV": 0.0, "states_at_fermi_level_per_eV_per_atom": 0.22, "unenhanced_sommerfeld_coefficient_mJ_per_K2_per_mol_of_atoms": 0.51, "density_g_per_cm3": 7.66, "volume_Å3_per_atom": 15.81, "magnetic_order": "antiferromagnetic", "kind_of_order_is_decided_in_this_method": false, "net_moment_μB_per_formula_unit": 0.0, "formation_energy_with_spin_orbit_eV_per_atom": -0.228, "band_gap_with_spin_orbit_eV": 0.0, "states_at_fermi_level_with_spin_orbit_per_eV_per_atom": 0.22, "dimensions_of_bonding": 3, "is_polar": false, "nearest_neighbours_Å": {"Ti–Zn": 2.7, "Hf–Zn": 2.84}, "neighbours": {"Hf": "8 Zn at 2.84 Å, 4 Hf at 3.16 Å and 2 Ti at 3.26 Å", "Ti1": "8 Zn at 2.71 Å and 6 Ti (2 at 3.06 and 4 at 3.16 Å)", "Ti2": "8 Zn (4 at 2.70 and 4 at 2.71 Å), 5 Ti (1 at 3.06 and 4 at 3.16 Å) and 1 Hf at 3.26 Å", "Zn1": "4 Ti at 2.70 Å, 4 Hf at 2.84 Å and 5 Zn (1 at 3.03 and 4 at 3.16 Å)", "Zn2": "8 Ti at 2.71 Å and 6 Zn (1 at 3.03, 1 at 3.06 and 4 at 3.16 Å)"}, "lowest_mixture_of_other_formulas": [{"formula": "TiZn", "space_group": "P4/mmm", "share_of_atoms": 0.75, "formation_energy_eV_per_atom": -0.263, "structure_is_by_analogy": true}, {"formula": "Hf6Zn7", "space_group": "R-3m", "share_of_atoms": 0.203, "formation_energy_eV_per_atom": -0.256, "structure_is_from": "OQMD"}, {"formula": "Hf2Zn", "space_group": "I4/mmm", "share_of_atoms": 0.047, "formation_energy_eV_per_atom": -0.202, "structure_is_from": "the Materials Project"}], "energy_above_that_mixture_meV_per_atom": 31}, "notes_on_the_results": {"notes": ["The magnetic order is undecided, since the lowest states are too close to rank with confidence. Only some starts reach its moments, and DFT often gives such a metal moments that the real one lacks, so this one's may not be real.", "It has no gap, as the valence and conduction bands overlap, by at least 0.27 eV.", "With spin–orbit coupling it has no gap, as the valence and conduction bands overlap by at least 0.22 eV. Without it there is none, as they overlap by at least 0.27 eV. The two overlaps come from different k-points, so a change in them needn't all be the coupling's."]}, "run_times": {"relaxation_and_ground_state": ["The learned potential PET-MAD, first guess at the structure, which DFT may not use (8 atoms): 14 s on 4 vCPUs (AMD EPYC).", "r²SCAN single point, 10 runs: from 7 s (8 atoms, 256 k-points, light settings) to 41 s (16 atoms, 128 k-points, spin-polarised, light settings) on 4 vCPUs (AMD EPYC), summing to 2.9 min.", "r²SCAN single point, 3 runs (16 atoms, spin-polarised): from 11 s (128 k-points, light settings) to 46 s (392 k-points) on 16 vCPUs (AMD EPYC), summing to 72 s.", "r²SCAN relaxation (8 atoms, 288 k-points, 4 steps): 15 s on 4 vCPUs (AMD EPYC).", "r²SCAN single point with band energies, 3 runs (16 atoms, 392 k-points, spin-polarised): from 38 s (bands at 15 k-points) to 48 s (bands at 55 k-points) on 16 vCPUs (AMD EPYC), summing to 2.1 min.", "r²SCAN single point with density of states (16 atoms, 84 k-points, 672-point k-mesh for the density of states, spin-polarised): 23 s on 16 vCPUs (AMD EPYC).", "r²SCAN+SOC single point with density of states (16 atoms, 84 k-points, 672-point k-mesh for the density of states): 98 s on 16 vCPUs (AMD EPYC).", "r²SCAN+SOC single point with band energies (16 atoms, 84 k-points, bands at 12 k-points): 48 s on 16 vCPUs (AMD EPYC).", "Together these used 1.9 vCPU-hours."]}}